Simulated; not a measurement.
{"formula": "Ag3Cl2F", "space_group": "I4/mmm", "property": "refractive index and optical absorption", "method": {"name": "r²SCAN by independent particles, moved to HSE06's gap, without excitons, local fields, phonons or spin–orbit coupling", "program": "dft", "known_error": "In our tests on 54 crystals with direct gaps over 1.2 eV, it missed the refractive index measured below the gap by 3% on average, while Abbe numbers were about a quarter too high, and absorption near the edge was often only half the measured."}, "notes": ["The onsets share the error of HSE06's gap. In our tests on 80 compounds of Cu or Ag, HSE06 missed the measured gap by 0.35 eV on average, and was usually too narrow.", "The remaining notes are on the crystal's structure and ground state.", "r²SCAN puts Cu's and Ag's filled d levels too high, so such a compound's gap is typically 1 to 2 eV too narrow, and can close."], "caution": "Some of these results are doubtful; see the notes after them.", "structure": {"cell": {"a": 3.843, "c": 15.645}, "sites": [["Ag", "2a", 0, 0, 0], ["Ag", "4e", 0, 0, 0.3487], ["Cl", "4e", 0, 0, 0.1629], ["F", "2b", 0, 0, 0.5]], "relaxed_in": "r²SCAN", "starting_structure": "a calculated one, made by putting other elements into a structure from the Materials Project or the Crystallography Open Database and relaxing it with the learned potential PET-OMat"}, "values": {"refractive_index_at_long_wavelengths": 2.0, "electronic_permittivity": 4.01, "refractive_index_at_589_nm": 2.06, "refractive_index_at_589_nm_by_polarisation": {"across c": 2.05, "along c": 2.07}, "birefringence_at_long_wavelengths": 0.019, "birefringence_at_589_nm": 0.024, "abbe_number": null, "onset_of_direct_absorption_at_1_per_μm_eV": 4.19, "onset_above_band_gap_eV": 2.11, "onset_of_direct_absorption_at_10_per_μm_eV": 4.6, "direct_absorption_at_589_nm_per_μm": 0, "efficiency_of_an_ideal_solar_cell_0.5_μm_thick_by_direct_absorption_percent": 0.0}, "ground_state": {"method": "r²SCAN", "program": "dft", "energy_above_hull_meV_per_atom": 15, "magnetic_order": "none"}, "notes_on_the_results": {"notes": ["Every transition is moved up by 1.28 eV, which makes the least direct gap 3.75 eV, as in HSE06. The band gap in HSE06 is 2.09 eV, and without phonons nothing is absorbed between the two.", "The transition across r²SCAN's least direct gap, at Γ, is weak: its Kane energy 2|p|²/m is 0.02 eV, as a mean over polarisations (0.00 across c and 0.07 along c). The first transition at that point whose mean Kane energy is 1 eV or more lies 1.51 eV higher.", "Direct absorption that is under 1 per μm, but can still matter in a thick piece, begins at the least direct gap of 3.75 eV.", "Some polarisation reaches 1 per μm at 4.01 eV, and at 4.34 eV all of them do, a spread of 0.33 eV. By axis, it is first reached at 4.34 eV across c and 4.01 eV along c.", "Up to 11 eV, the mean ε₂, smoothed by 0.1 eV, has peaks of 3.0 at 5.1 eV, 4.5 at 6.9 eV and 4.5 at 10.5 eV.", "The mean index rises by 0.0410 from 656 to 486 nm, for an Abbe number of 25.8, which doesn't count, since with phonons the crystal would absorb some of that light across its indirect gap.", "Sunlight (AM1.5G) offers 12.7 mA/cm² above the band gap of 2.09 eV, of which a film 500 nm thick on a mirror, with no reflection at its front, absorbs 0.0 by direct transitions. With only the radiative loss of a perfect absorber with that gap, a film's efficiency would be 0.0%. With so indirect a gap a real film also absorbs with a phonon's help, as silicon does, and could be far more efficient."]}, "run_times": {"this_property": ["HSE06 single point with band energies (6 atoms, 147 k-points, bands at 2 k-points): 13 s on 16 vCPUs (AMD EPYC).", "r²SCAN single point with independent-particle optics (6 atoms, 144 k-points, 63 bands, k·p interpolation between the k-points): 20 s on 4 vCPUs (AMD EPYC).", "r²SCAN single point with independent-particle optics (6 atoms, 144 k-points, 1 k-point for the optics, 11 empty bands): 6 s on 4 vCPUs (AMD EPYC).", "Together these used 5.2 vCPU-minutes."]}}